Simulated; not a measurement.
{"formula": "C19H15OP", "space_group": "P-1", "property": "spin–orbit splittings at the band edges", "method": {"name": "r²SCAN with spin–orbit coupling", "program": "dft", "known_error": "In our tests on 11 semiconductors with no atom heavier than tellurium, r²SCAN's split-off energies were typically 5% under the measured ones (in Carrier and Wei, arXiv:cond-mat/0403409), while its gaps are usually too narrow, and its spin splittings have had only one test against measurement (Sakano et al., arXiv:1205.3005)."}, "notes": ["The bands, and so the gap, were made self-consistent with spin–orbit coupling, with no atom moved.", "The crystal has an inversion, which with time reversal keeps every level twofold, so no band's spins are split.", "Coordinates of k are in the reciprocal axes of the conventional cell.", "The remaining notes are on the crystal's structure and ground state.", "In a crystal of molecules, the gap in r²SCAN+rVV10 was typically 35 to 45% narrower than by G₀W₀ in our tests."], "structure": {"cell": {"a": 8.304, "b": 10.131, "c": 10.062, "alpha": 106.15, "beta": 102.81, "gamma": 110.89}, "sites": [["C", "2i", 0.0275, 0.0606, 0.3667], ["C", "2i", -0.0055, 0.6981, -0.006], ["C", "2i", 0.0412, 0.1977, 0.4573], ["C", "2i", 0.0843, 0.6314, 0.4433], ["C", "2i", 0.0567, 0.8299, 0.965], ["C", "2i", 0.1153, 0.7779, 0.5492], ["C", "2i", 0.0926, 0.6967, 0.1251], ["C", "2i", 0.145, 0.0531, 0.7335], ["C", "2i", 0.2157, 0.9604, 0.0664], ["C", "2i", 0.2506, 0.8268, 0.2267], ["C", "2i", 0.2921, 0.8936, 0.6501], ["C", "2i", 0.3023, 0.0306, 0.7415], ["C", "2i", 0.3148, 0.9607, 0.1985], ["C", "2i", 0.3627, 0.5878, 0.8779], ["C", "2i", 0.384, 0.7052, 0.8272], ["C", "2i", 0.4549, 0.3835, 0.3207], ["C", "2i", 0.4294, 0.483, 0.8271], ["C", "2i", 0.4781, 0.5021, 0.2714], ["C", "2i", 0.474, 0.7195, 0.7262], ["H", "2i", -0.0187, 0.8317, 0.8631], ["H", "2i", 0.0615, 0.4441, 0.6302], ["H", "2i", 0.1307, 0.4021, 0.0848], ["H", "2i", 0.0447, 0.5946, 0.1491], ["H", "2i", 0.1489, 0.0416, 0.3754], ["H", "2i", 0.1741, 0.2884, 0.5369], ["H", "2i", 0.1566, 0.1601, 0.8066], ["H", "2i", 0.2613, 0.0628, 0.0427], ["H", "2i", 0.2923, 0.5778, 0.9561], ["H", "2i", 0.324, 0.8257, 0.33], ["H", "2i", 0.3288, 0.7848, 0.8655], ["H", "2i", 0.3843, 0.3734, 0.3986], ["H", "2i", 0.4256, 0.5831, 0.312], ["H", "2i", 0.4347, 0.121, 0.8214], ["H", "2i", 0.4098, 0.3902, 0.8649], ["P", "2i", 0.498, 0.8657, 0.6488], ["O", "2i", 0.2039, 0.5908, 0.4306]], "relaxed_in": "r²SCAN+rVV10", "starting_structure": "a measured one from the Crystallography Open Database"}, "values": {"r²SCAN_gap_without_the_coupling_eV": 2.36, "r²SCAN_gap_with_the_coupling_eV": 2.36, "valence_top_at": "zone-boundary point k = (0, 0.5, −0.5)", "conduction_bottom_at": "zone-boundary point k = (0, 0.5, −0.5)", "valence_spin_splitting_meV": 0, "valence_spin_splitting_coefficient_α_eV_Å": 0, "conduction_spin_splitting_meV": 0, "conduction_spin_splitting_coefficient_α_eV_Å": 0}, "ground_state": {"method": "r²SCAN+rVV10", "program": "dft", "energy_above_hull_meV_per_atom": 209, "magnetic_order": "none"}, "notes_on_the_results": {"notes": ["Without the coupling, neither edge is a threefold level that lies clear of the other bands, so no split-off energy is given.", "The remaining notes are on the crystal's structure and ground state.", "Its volume ends 8% smaller than in the measured structure from which it began. The calculation leaves out thermal and zero-point expansion."]}, "run_times": {"this_property": ["r²SCAN single point, 2 runs (72 atoms): 11 s (18 k-points) and 21 s (72 k-points) on 16 vCPUs.", "r²SCAN single point with band energies, 2 runs (72 atoms, 18 k-points): 10 s (bands at 7 k-points) and 25 s (bands at 70 k-points) on 16 vCPUs (AMD EPYC).", "r²SCAN+SOC single point with band energies (72 atoms, 18 k-points, with a search for the band edges over many further k-points): 26 s on 16 vCPUs (Intel Xeon).", "Together these used 25 vCPU-minutes."]}}